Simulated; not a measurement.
{"formula": "CaSn(H2PO2)6", "space_group": "R-3", "property": "Bader charges", "method": {"name": "r²SCAN+rVV10, with Bader's analysis of the density", "program": "our DFT code", "known_error": "In our tests on over 100 crystals, our DFT code's and VASP's mean charges of an element differed by 0.01 e in the median, and by about 0.3 e at most, in perchlorates, where our DFT code's match a calculation with all the electrons."}, "notes": ["Sites are numbered by element in the order of the structure's list, and are given only where an element's atoms differ by 0.05 e or more.", "A Bader charge is not an oxidation state: in a salt it's usually smaller, and in an alloy it also counts how the atoms share the space.", "Our own script averages the atoms' charges, and gives any maximum of the density on a bond between two like atoms of a non-metal or metalloid to those atoms.", "The values leave out spin–orbit coupling.", "The remaining notes are on the crystal's structure and ground state.", "The gap in r²SCAN+rVV10 is typically 20 to 30% too narrow, by our tests."], "structure": {"cell": {"a": 11.644, "c": 9.729}, "sites": [["Ca", "3a", 0, 0, 0], ["Sn", "3b", 0, 0, 0.5], ["H", "18f", 0.0071, 0.3636, 0.9445], ["H", "18f", 0.0375, 0.5123, 0.3157], ["P", "18f", 0.0332, 0.8121, 0.7174], ["O", "18f", 0.0496, 0.8691, 0.8585], ["O", "18f", 0.0581, 0.1654, 0.3819]], "relaxed_in": "r²SCAN+rVV10", "starting_structure": "a measured one from the Crystallography Open Database"}, "values": {"mean_charges_e": {"Ca": 1.69, "Sn": 2.69, "H": -0.56, "P": 3.43, "O": -1.52}, "charges_of_unlike_sites_e": {"O1": -1.54, "O2": -1.49}, "mean_basin_volumes_Å3": {"Ca": 12.0, "Sn": 9.5, "H": 9.7, "P": 4.8, "O": 17.5}}, "ground_state": {"method": "r²SCAN+rVV10", "program": "our DFT code", "energy_above_hull_meV_per_atom": 63, "magnetic_order": "none"}, "run_times": {"this_property": ["Our DFT code, r²SCAN+rVV10 single point with Bader charges (32 atoms, 100 k-points): 13 s on 16 vCPUs (AMD EPYC)."]}}